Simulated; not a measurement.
{"formula": "CaZr2Pd3", "space_group": "P4/mmm", "property": "optical response and colour of a metal", "method": {"name": "r²SCAN", "program": "dft", "known_error": "In our tests on 21 metals, its reflectance near 633 nm missed the measured one by 4 percentage points in the median, but by 19 to 28 in copper, TiN and AuAl₂, and in an earlier test by 38 in VN."}, "notes": ["The spectrum is that of independent particles, without local fields or spin–orbit coupling. The free electrons' damping isn't calculated, but taken as 0.1 eV. The transitions between bands are smeared by 0.1 eV, and their lifetimes, which would smooth peaks and dips, are left out.", "A reflectance is a flat surface's at normal incidence, and the colour is that of its mirror reflection in daylight. They and ε are means over polarisations. The film is free-standing and has that mean ε, and the sunlight is AM1.5G. The sphere is far smaller than the wavelength, and a value for a range is a mean over photon energy.", "The lowest plasmon is taken as the first energy at which ε₁ rises through zero with an ε₂ under 2, or under 5 if that zero is sharp. The strongest peak of energy loss can lie far higher. Over 8 eV ε₁ often grazes zero, so the plasmon can be many eV wide, and another zero could have counted. Its energy hasn't been tested against measurement."], "structure": {"cell": {"a": 3.409, "c": 10.401}, "sites": [["Ca", "1a", 0, 0, 0], ["Zr", "2g", 0, 0, 0.3391], ["Pd", "1d", 0.5, 0.5, 0.5], ["Pd", "2h", 0.5, 0.5, 0.21]], "relaxed_in": "r²SCAN", "starting_structure": "a calculated one from the Alexandria database"}, "values": {"unscreened_plasma_energy_of_free_electrons_eV": 4.45, "least_unscreened_plasma_energy_over_polarisations_eV": 2.96, "polarisation_of_plasmon_and_onset": "across c", "lowest_plasmon_eV": 10.96, "interband_onset_eV": null, "reflectance_percent": {"450 nm": 33, "550 nm": 45, "633 nm": 56, "650 nm": 55}, "permittivity_at_633_nm": {"ε1": -4.2, "ε2": 13}, "interband_ε2": {"0.5 eV": 46, "0.75 eV": 38, "1 eV": 24, "1.25 eV": 17, "1.5 eV": 13, "2 eV": 12, "3 eV": 7.7, "5 eV": 10}, "plasmonic_quality_−ε1/ε2_at_633_nm": 0.32, "colour_CIELAB": {"L*": 74, "a*": 4, "b*": 15, "C*": 16}, "sunlight_absorbed_by_an_opaque_piece_percent": 44, "daylight_through_a_10_nm_film_percent": 43, "width_of_hyperbolic_range_eV": 0.0, "absorption_of_a_small_sphere_in_water_um2_per_um3": {"400 to 700 nm": 24, "700 to 1350 nm": 7.3}, "mean_interband_ε2_from_800_to_2500_nm": 27}, "ground_state": {"method": "r²SCAN", "program": "dft", "energy_above_hull_meV_per_atom": 35, "magnetic_order": "none"}, "notes_on_the_results": {"notes": ["The free electrons' plasma energy is 4.45 eV (5.0 across c and 3.0 along c). The plasmon is given for light polarised across c, where the crystal conducts best. That polarisation's ε₁ first rises through zero at 2.55 eV, but with an ε₂ of 5.9 that is too damped to count as a plasmon. The lowest zero that is sharp, or has little loss, is the plasmon at 10.96 eV.", "Up to 8 eV, the mean ε₂ of the transitions between bands has a local peak of 11 at 4.1 eV. For light polarised across c, the ε₂ of the transitions between bands is already over 1 at 0.3 eV, the lowest energy that is looked at, so no onset is given. A clear window, in which it stays under 1 just above the plasmon, is looked for only where the plasmon lies under 5 eV.", "At 633 nm, by axis, ε is −6.7 + 12i across c and 0.80 + 15i along c. Depending on the polarisation, it reflects 59% across c and 48% along c, a contrast of 11 points.", "Between 0.5 and 5 eV, a small sphere of it in water absorbs with its most prominent peak at 2.42 eV, where its cross-section for each volume is 29 μm² per μm³ and ε is −1.5 + 6.4i for the polarisation that absorbs most. By 5 eV that cross-section has risen further, to 46. The sphere's plasmon needs ε₁ near −3.5 and a small ε₂.", "From 1.16 eV to 2.55 eV, ε₁ is negative for one polarisation and positive for another, and that is the widest of several such stretches. But to count as hyperbolic it has to be larger in size than ε₂ in both, and no such range is 0.05 eV wide. Within that stretch it comes nearest at 1.60 eV, where ε is −7.3 + 12i across c and 5.8 + 16i along c."]}, "run_times": {"this_property": ["r²SCAN single point with independent-particle optics (6 atoms, 486 k-points, 112 bands, k·p interpolation between the k-points): 78 s on 4 vCPUs (AMD EPYC)."]}}